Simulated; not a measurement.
{"formula": "DySCl", "space_group": "P2_1/c", "property": "lattice thermal conductivity", "of": {"temperature_K": 300}, "method": {"name": "the phonons' Boltzmann equation with three-phonon, four-phonon and isotope scattering, and wave-like tunnelling between branches, on forces from r²SCAN", "program": "Our DFT code, phono3py 4.13 and FourPhonon 1.3, with our own scripts for the force constants", "known_error": "In our test of r²SCAN near 300 K on 44 crystals that are bonded in three dimensions, it lay typically 13% above single crystals' measured values and 50% above polycrystals', and one in ten was off by a factor of 2."}, "notes": ["The crystal is taken as perfectly ordered, and any mixing of its elements on one kind of site, as in a solid solution, would usually lower the conductivity, and greatly if their masses differ widely.", "The conductivity is a mean over directions, for the perfect lattice as it is at 0 K, whether or not that survives to this temperature.", "The force constants were fitted to the forces in 118 randomly displaced supercells, with Born charges found by perturbation theory in our DFT code with r²SCAN.", "The strongest bonds set the cubic forces' share, which says little of a loosely held atom.", "The carriers' medians are weighted by the heat that each mode carries, and that of the free path needn't be the product of the other two. These medians follow whichever modes still carry the heat, so more scattering can raise them.", "Branches are counted from the lowest at each wavevector.", "The phonons' mesh has 729 wavevectors, and a listed mode's share of the heat is that of all its equivalent wavevectors together. The modes nearest Γ also stand for the longer waves that the mesh misses, so their shares, and those of the lowest frequencies, depend on the mesh.", "Tunnelling between branches is in the conductivity, and is left out of the shares of the heat and of the medians.", "The 4f levels of Dy, which scatter phonons and hold heat in a real crystal, are left out.", "Wavevectors q are in the reciprocal axes of the conventional cell.", "Our tests of these vibrations against measurement had no crystal with a partly filled 4f shell in the core.", "The remaining notes are on the crystal's structure and ground state.", "Dy is calculated as trivalent, with its 4f electrons held in the core, so their moment and levels are left out. Its PAW file is pslibrary's, regenerated with an added f projector that was set by agreement with VASP.", "The gap in r²SCAN is usually too narrow, but the 4f levels that are left out, above all Pr's and Tb's, can really lie inside a wide gap, and make the real one narrower still."], "structure": {"cell": {"a": 6.625, "b": 6.656, "c": 6.798, "beta": 100.98}, "sites": [["Dy", "4e", 0.1887, 0.0445, 0.2937], ["S", "4e", 0.0637, 0.7426, 0.5121], ["Cl", "4e", 0.4376, 0.167, 0.6607]], "relaxed_in": "r²SCAN", "starting_structure": "a calculated one from the Materials Project"}, "values": {"conductivity_W_per_m_K": 2.7, "conductivity_by_axis_W_per_m_K": {"a": 2.0, "b": 2.8, "c": 3.2}, "principal_conductivities_W_per_m_K": [2.0, 2.8, 3.3], "isotopically_pure_conductivity_W_per_m_K": 2.7, "conductivity_in_100_nm_grains_W_per_m_K": 2.1, "conductivity_by_axis_within_one_100_nm_grain_W_per_m_K": {"a": 1.4, "b": 2.2, "c": 2.5}, "frequency_below_which_heat_is_carried_in_100_nm_grains_cm-1": {"50%": 58, "90%": 230}, "percent_of_heat_by_the_lowest_three_branches_in_100_nm_grains": 53, "lattice_thermal_diffusivity_mm2_per_s": 1.7, "isochoric_heat_capacity_MJ_per_m3_K": 1.58, "heat_carriers": {"median_free_path_nm": 17, "median_speed_km_per_s": 2.1, "median_lifetime_ps": 8.1, "percent_of_heat_capacity_that_carries_half_the_heat": 1.9}, "frequency_below_which_heat_is_carried_cm-1": {"50%": 47, "90%": 209}, "percent_of_heat_by_frequency_cm-1": {"0 to 50": 53, "50 to 100": 28, "100 to 150": 7, "150 to 200": 1, "200 to 250": 5, "250 to 300": 3, "over 300": 2}, "percent_of_heat_by_branch": {"1": 22, "2": 24, "3": 17, "4": 6, "5": 2, "6": 2, "7 to 36": 26}, "modes_that_carry_the_most_heat": [{"branch": 3, "at": "q = (0, 1/9, 1/9)", "equivalent_wavevectors": 4, "frequency_cm-1": 35, "speed_km_per_s": 4.3, "lifetime_ps": 25, "percent_of_heat": 2.2}, {"branch": 3, "at": "q = (0, 1/9, 0)", "equivalent_wavevectors": 2, "frequency_cm-1": 26, "speed_km_per_s": 4.5, "lifetime_ps": 35, "percent_of_heat": 2.0}, {"branch": 3, "at": "q = (1/9, 0, 0)", "equivalent_wavevectors": 2, "frequency_cm-1": 24, "speed_km_per_s": 4.2, "lifetime_ps": 39, "percent_of_heat": 1.9}, {"branch": 3, "at": "q = (0, 0, 1/9)", "equivalent_wavevectors": 2, "frequency_cm-1": 25, "speed_km_per_s": 4.3, "lifetime_ps": 38, "percent_of_heat": 1.9}, {"branch": 2, "at": "q = (1/9, 1/9, 0)", "equivalent_wavevectors": 4, "frequency_cm-1": 20, "speed_km_per_s": 2.5, "lifetime_ps": 61, "percent_of_heat": 1.8}, {"branch": 1, "at": "q = (0, 0, 1/9)", "equivalent_wavevectors": 2, "frequency_cm-1": 11, "speed_km_per_s": 2.4, "lifetime_ps": 94, "percent_of_heat": 1.5}, {"branch": 2, "at": "q = (1/9, 0, −1/9)", "equivalent_wavevectors": 2, "frequency_cm-1": 18, "speed_km_per_s": 2.7, "lifetime_ps": 68, "percent_of_heat": 1.4}, {"branch": 2, "at": "q = (0, 1/9, 1/9)", "equivalent_wavevectors": 4, "frequency_cm-1": 20, "speed_km_per_s": 2.5, "lifetime_ps": 46, "percent_of_heat": 1.4}], "heat_capacity_weighted_anharmonic_linewidth_percent_of_frequency": 2.3, "cubic_forces_at_classical_thermal_displacements_percent_of_harmonic": 17, "four_phonon_percent_of_heat_carrying_phonons_scattering": 10, "tunnelling_percent_of_conductivity": 7}, "ground_state": {"method": "r²SCAN", "program": "our DFT code", "energy_above_hull_meV_per_atom": 0, "magnetic_order_without_4f_moments": "none"}, "notes_on_the_results": {"notes": ["The direction of the lowest principal value lies 8° from a.", "The conductivity would be 11% higher without four-phonon scattering, and unchanged in the relaxation-time approximation.", "Our own correction for the longest sound waves, which phono3py's mesh samples poorly, gives 10% of the conductivity.", "The grains' walls are taken to scatter every phonon. The conductivity in grains includes 0.18 W/(m K) of tunnelling, which was calculated again with the walls' scattering added to the modes' widths. The values by axis within one grain include tunnelling.", "Tunnelling isn't calculated again for the mean values without four-phonon scattering and with one isotope of each element, but is held at 0.18 W/(m K).", "By the fitted force constants, the lowest optical mode at Γ is 45 cm⁻¹, with 97% of its kinetic energy on Cl; and the lowest mode of the waves that double the cell, at q = (1/2, 0, 0), is 38 cm⁻¹, moving the atoms mostly along c, with 72% of its kinetic energy on Dy, 15% on S and 13% on Cl. Under 40 cm⁻¹ the fit can be off by tens of cm⁻¹, and can hide a weak instability. A mode can be low because its atoms are heavy, so these shares needn't show which atom is held most loosely.", "A separate calculation of its harmonic spectrum, by frozen waves, found no imaginary mode at its own wavevectors.", "The remaining notes are on the crystal's structure and ground state.", "Only estimates put some other structures of this formula higher, so one may still be lower. They rest on stored DFT results in our DFT code's r²SCAN+rVV10 and VASP's r²SCAN, shifted by a fit to the scale of our DFT code's r²SCAN. Only the shift depends on structures that a learned potential relaxed."]}, "run_times": {"this_property": ["Drawing of randomly displaced supercells: 1 s on 4 vCPUs (AMD EPYC).", "Our DFT code, r²SCAN single point, 70 runs: from 15 s (36 atoms, 4 k-points) to 31 s (48 atoms, 4 k-points) on 4 vCPUs (AMD EPYC), summing to 26 min.", "Our DFT code, r²SCAN single point, 52 runs (60 atoms): from 9 s (4 k-points) to 20 s (2×2×2 k-mesh) on 16 vCPUs (AMD EPYC), summing to 11 min.", "Our DFT code, r²SCAN DFPT permittivity and Born charges with their ground state (12 atoms, 36 k-points, 160-point k-mesh for the field's response in a reduced basis, 224-point k-mesh for the sum of the electric susceptibility): 2.1 min on 16 vCPUs (AMD EPYC).", "phono3py and FourPhonon, phonon Boltzmann transport with three-phonon scattering and randomly sampled four-phonon processes, after a fit of force constants to given forces (12 atoms, 729 three-phonon q-points): 5.3 min on 16 vCPUs (Intel Xeon).", "Together these used 6.8 vCPU-hours."]}}